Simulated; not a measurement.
{"formula": "La2TeO6", "space_group": "P2_12_12_1", "property": "electronic permittivity and Born charges", "method": {"name": "HSE06 perturbation theory, with the ions held, on the structure from r²SCAN", "program": "dft", "known_error": "In our tests of HSE06 on 19 crystals without moments, the electronic permittivity was typically 2% from the measured one, and at worst 35% too low."}, "notes": ["Those differ slightly, which adds to the error of any difference between the runs, and can by itself fail a check.", "The indices and the reflectance, at normal incidence, hold well below the gap and above the vibrations, and the polarisability is by Clausius and Mossotti's relation. A single permittivity is a mean over directions, and the single index and the reflectance follow from the mean electronic permittivity. The principal indices are listed lowest first, and the birefringence is their spread.", "Tensors have x along a and y in the plane of a and b, and a Born tensor is that of the atom at its site's listed position, with a row for each direction of the field. An element's sites are numbered in the structure's order.", "The structure's stability wasn't tested in HSE06.", "The values leave out spin–orbit coupling.", "The remaining notes are on the crystal's structure and ground state.", "The gap in r²SCAN is typically 20 to 30% too narrow, by our tests."], "caution": "Some of these results are doubtful; see the notes after them.", "values": {"electronic_permittivity": 3.64, "refractive_index": 1.91, "principal_refractive_indices": [1.897, 1.911, 1.916], "birefringence": 0.019, "reflectance_below_the_gap": 0.097, "electronic_polarisability_Å3_per_formula_unit": 15.2, "electronic_permittivity_tensor": [[3.67, 0, 0], [0, 3.6, 0], [0, 0, 3.65]], "born_charges_e": [{"site": "La1", "mean": 4.03, "tensor": [[4.01, 0.11, 0.09], [0.07, 3.97, 0.07], [0.27, -0.08, 4.11]]}, {"site": "La2", "mean": 4.26, "tensor": [[4.48, 0.05, -0.13], [0.2, 4.22, 0.18], [-0.27, 0.2, 4.09]]}, {"site": "Te", "mean": 5.08, "tensor": [[5.18, -0.07, -0.2], [-0.08, 4.96, -0.08], [-0.03, 0.15, 5.09]]}, {"site": "O1", "mean": -2.26, "tensor": [[-2.42, -0.05, 0.59], [-0.05, -2.71, -0.35], [0.6, -0.31, -1.64]]}, {"site": "O2", "mean": -2.19, "tensor": [[-2.12, 0.68, -0.46], [0.71, -1.92, 0.07], [-0.6, 0.12, -2.55]]}, {"site": "O3", "mean": -2.15, "tensor": [[-1.89, -0.62, -0.4], [-0.73, -2.01, 0.12], [-0.46, 0.11, -2.56]]}, {"site": "O4", "mean": -2.22, "tensor": [[-2.39, 0.62, -0.49], [0.57, -1.93, 0.4], [-0.28, 0.38, -2.36]]}, {"site": "O5", "mean": -2.26, "tensor": [[-2.46, -0.54, 0.08], [-0.59, -2.29, 0.15], [0.09, 0.23, -2.01]]}, {"site": "O6", "mean": -2.28, "tensor": [[-2.38, 0.17, -0.15], [0.23, -2.29, -0.18], [-0.15, -0.17, -2.17]]}]}, "structure": {"cell": {"a": 5.527, "b": 9.481, "c": 10.396}, "sites": [["La", "4a", 0.0266, 0.1049, 0.4555], ["La", "4a", 0.0283, 0.2179, 0.8588], ["Te", "4a", 0.0407, 0.496, 0.3603], ["O", "4a", 0.0671, 0.8535, 0.0202], ["O", "4a", 0.1678, 0.9462, 0.2788], ["O", "4a", 0.176, 0.6341, 0.2472], ["O", "4a", 0.2018, 0.6371, 0.8252], ["O", "4a", 0.2157, 0.1115, 0.064], ["O", "4a", 0.2469, 0.5843, 0.491]], "relaxed_in": "r²SCAN", "starting_structure": "a calculated one from the Materials Project"}, "ground_state": {"method": "r²SCAN", "program": "dft", "energy_above_hull_meV_per_atom": 0, "magnetic_order": "none"}, "notes_on_the_results": {"notes": ["The field's k-mesh was a little too coarse. So HSE06's response is corrected by two thirds of the change that r²SCAN shows from that mesh to a converged one, since HSE06's electronic permittivity changed by about that share in our tests. Uncorrected, the mean electronic permittivity is 3.60.", "The remaining notes are on the crystal's structure and ground state.", "Learned potentials relaxed some other structures of this formula and put them higher, and DFT didn't calculate them, so one may still be lower."]}, "run_times": {"this_property": ["HSE06 single point (36 atoms, 4 k-points): 33 s on 16 vCPUs (AMD EPYC).", "HSE06 DFPT permittivity and Born charges with their ground state (36 atoms, 4 k-points): 20 min on 16 vCPUs (AMD EPYC).", "r²SCAN DFPT permittivity and Born charges with their ground state (36 atoms, 4 k-points): 2.0 min on 16 vCPUs (AMD EPYC).", "r²SCAN DFPT permittivity and Born charges with their ground state (36 atoms, 24 k-points, further k-points of its own for the field's response): 38 s on 16 vCPUs (AMD EPYC).", "Together these used 6.3 vCPU-hours."]}}